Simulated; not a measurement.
{"formula": "Ba3IrO6", "space_group": "Fm-3m", "property": "electric field gradients and quadrupole couplings", "method": {"name": "r²SCAN", "program": "dft", "known_error": "In our tests on 74 crystals, none a known magnet or with a U, 83 quadrupole couplings lay typically 10% from the measured ones, but small ones can be far off, and in four salts with nearly degenerate d orbitals Fe's Mössbauer splittings were mostly 1.6 to 3 times too large."}, "notes": ["The gradients are for atoms at rest. Vzz is the tensor's principal value of largest size. A coupling is the size of eQVzz/h, for the isotope's tabulated quadrupole moment Q (Stone, IAEA, INDC(NDS)-0833, 2021). A site's number counts its element's sites in the structure's order.", "Spin–orbit coupling is left out, which can move the gradients at and beside Ir. In our tests it moved some heavy elements' by next to nothing, and Bi's in Bi₂Se₃ by over half.", "The gradients are those of the magnetic state, whose order, uneven filling of the orbitals or slight distortion can give a site a gradient or an asymmetry that the structure's symmetry forbids. Where it makes a site's atoms differ, the largest is given. An NQR line leaves out the hyperfine field of that order, which would split it.", "The remaining notes are on the crystal's structure and ground state.", "The magnetic orders were compared without spin–orbit coupling, which is strong on Ir, and can change which is lowest.", "r²SCAN can choose the wrong magnetic order, or give one to a crystal that really has none."], "caution": "The crystal's structure or ground state is in some doubt; see the notes after the results.", "structure": {"cell": {"a": 8.804}, "sites": [["Ba", "4a", 0, 0, 0], ["Ba", "8c", 0.25, 0.25, 0.25], ["Ir", "4b", 0.5, 0.5, 0.5], ["O", "24e", 0.282, 0, 0]], "relaxed_in": "r²SCAN", "starting_structure": "a calculated one from the Open Quantum Materials Database"}, "values": {"sites": {"Ba1": {"Vzz_1e21_V_per_m2": 0.027, "asymmetry": 0.0, "isotope": "137Ba", "quadrupole_coupling_size_MHz": 0.153, "highest_NQR_line_MHz": 0.077}, "Ba2": {"Vzz_1e21_V_per_m2": 0.3, "asymmetry": 0.0, "isotope": "137Ba", "quadrupole_coupling_size_MHz": 1.73, "highest_NQR_line_MHz": 0.866}, "Ir": {"Vzz_1e21_V_per_m2": null}, "O": {"Vzz_1e21_V_per_m2": 5.14, "asymmetry": 0.04, "Vzz_axis": "along ⟨100⟩ (towards a neighbouring Ir)", "isotope": "17O", "quadrupole_coupling_size_MHz": 3.18, "highest_NQR_line_MHz": 0.953}}}, "ground_state": {"method": "r²SCAN", "program": "dft", "energy_above_hull_meV_per_atom": 47, "magnetic_order": "antiferromagnetic"}, "notes_on_the_results": {"notes": ["In 10²¹ V/m², Vzz comes out as +0.02 (asymmetry 0.00) at Ir. That isn't given as a value, since this run lacks the harder PAW data that we use for that element.", "Among the atoms of O, Vzz lies along 3 different directions.", "By Löwdin's projections, O's p orbital along the axis of Vzz holds 1.54 electrons, and the two across it 1.69 each on average. These counts move charge from anions to cations, so they compare only between sites with like neighbours, and to about 0.03 electron. In our tests an imbalance of under 0.2 electron followed the gradient poorly.", "The remaining notes are on the crystal's structure and ground state.", "The crystal lies 47 meV per atom above another structure of this formula, one from OQMD in space group C2/m.", "Without a U, the gap in r²SCAN of a compound with moments on an open d shell can be several times too narrow."]}, "run_times": {"this_property": ["r²SCAN single point with electric field gradients (20 atoms, 108 k-points, spin-polarised): 14 s on 16 vCPUs (AMD EPYC).", "r²SCAN single point (20 atoms, 108 k-points, spin-polarised): 16 s on 16 vCPUs (AMD EPYC).", "Together these used 8.0 vCPU-minutes."]}}